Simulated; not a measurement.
{"formula": "BaYS2", "space_group": "R-3m", "property": "plasma frequency and Fermi velocity", "method": {"name": "r²SCAN+rVV10", "program": "The DFT code and BoltzTraP2 26.3.1", "known_error": "In our tests on 28 metals, its plasma frequencies missed the measured ones by 13% in the median and were mostly too high, most of all in the magnets Fe and FeSn, at 1.7 and 2.6 times the measured."}, "notes": ["BoltzTraP2 interpolated the bands from 598 irreducible k-points. The sums over the Fermi surface are at 300 K, without spin–orbit coupling. The plasma frequency is Drude's, unscreened. All electrons are taken to have one mean free path λ, which isn't calculated. Correlations that make electrons heavier are left out."], "values": {"plasma_frequency_eV": 4.5, "rms_fermi_velocity_1e5_m_per_s": 7.41, "resistivity_times_mean_free_path_1e-16_ohm_m2": 18.6, "lowest_plasma_frequency_eV": 4.45, "highest_plasma_frequency_eV": 4.52, "resistivity_times_mean_free_path_along_best_axis_1e-16_ohm_m2": 18.4, "resistivity_times_mean_free_path_along_worst_axis_1e-16_ohm_m2": 19.2}, "structure": {"cell": {"a": 4.085, "c": 21.265}, "sites": [["Ba", "3a", 0, 0, 0], ["Y", "3b", 0, 0, 0.5], ["S", "6c", 0, 0, 0.2369]], "relaxed_in": "r²SCAN+rVV10", "starting_structure": "a calculated one from the Alexandria database"}, "ground_state": {"method": "r²SCAN+rVV10", "program": "dft", "energy_above_hull_meV_per_atom": 7, "magnetic_order": "none"}, "notes_on_the_results": {"notes": ["The plasma frequency is 4.52 eV in the ab plane and 4.45 along c, with a root mean square of 4.50. On their own k-mesh, these sums have 0.36 states per eV and atom at the Fermi level.", "The resistivity times λ is 18.4 × 10⁻¹⁶ Ω m² in the ab plane and 19.2 along c, with a harmonic mean of 18.6."]}, "run_times": {"this_property": ["r²SCAN+rVV10 single point with band energies, 4 runs (4 atoms, 500 k-points): from 8 s (bands at 98 k-points) to 12 s (bands at 320 k-points) on 4 vCPUs (AMD EPYC), summing to 40 s.", "r²SCAN+rVV10 single point with band energies (4 atoms, 500 k-points, bands at 598 k-points): 7 s on 16 vCPUs (AMD EPYC).", "BoltzTraP2, band interpolation and Boltzmann transport, 3 runs (4 atoms, 2 bands): from 6 s (98 irreducible k-points) to 9 s (598 irreducible k-points) on 4 vCPUs (AMD EPYC), summing to 22 s.", "Together these used 6.0 vCPU-minutes."]}}